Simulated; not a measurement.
{"fragment": "CH3CHC", "formula": "C3H4", "face": "Rh(111)", "about": "Part of a network of reactions for the thermal atomic layer deposition of Rh on itself. The slab was cut from the crystal at rev-vdW-DF2's lattice (a = 3.811 Å), and is 6.6 Å thick, with its lowest 50% of atoms held. In rev-vdW-DF2's tests of this slab with Cl, CO and an adatom, a finer k-mesh than the energies' moved an energy of adsorption by up to 0.01 eV (0.6%), a wider cell (where the site was the same) by 0.04 eV (2.1%), and more held layers by 0.06 eV (3.0%), where the percentages are of those energies' mean size. The clean slab has no moment in rev-vdW-DF2, but r²SCAN+rVV10 has a magnetic state that is 3 meV an atom lower, which isn't used.", "method": "Plane-wave PAW DFT. rev-vdW-DF2 made the structures and vibrations, from starts that learned potentials proposed, and r²SCAN+rVV10, optB88-vdW and RPBE are single points on those structures. optB88-vdW is close kin to rev-vdW-DF2, so their agreement shows little, and RPBE has no dispersion, so it binds large fragments too weakly. A star marks what is adsorbed. Each fragment is alone in its cell on a clean face, where a film that grows is crowded and rough. Energies are electronic, with no zero-point energy unless they say so. The slab is Rh64, with its lowest 32 atoms held, in a cell of 1.01 nm² by 25 Å, with a dipole correction. Its k-mesh is 2×2 shifted for structures and 3×3 shifted for energies, which are extrapolated from a Gaussian smearing of 0.2 eV. Each energy had a search for lower electronic states. rev-vdW-DF2's also tested for a magnet, and the other methods have spin only where it found one. Free molecules and solids were relaxed in rev-vdW-DF2 too, in cells and meshes of their own, and each method has one cutoff for them and the slab. Atoms count as bonded within 1.22 times the sum of their covalent radii plus 0.1 Å, and hollows of different stacking aren't told apart. Wavenumbers are with the slab held still, so by the reduced mass the stretch of a bond to one of its atoms is too low, by up to about half where that atom is much the lighter.", "search": "The learned potential PET-MAD relaxed 112 starts, which were made by docking it at random sites. It then tried 64 changes to the lowest. Another learned potential relaxed 144 more starts. DFT relaxed 3 of the proposed structures.", "known_errors": ["Against 9 binding energies of H, O and small molecules on Ru, Rh and Ir, derived from measurements, the mean absolute error was 0.33 eV (29% of the mean size) in rev-vdW-DF2, 0.49 (43%) in r²SCAN+rVV10, 0.33 (29%) in optB88-vdW and 0.29 (25%) in RPBE. In rev-vdW-DF2, all of them were too strong. RPBE's error is mostly that of NH₃ and two alkanes, which it binds too weakly or not at all. In rev-vdW-DF2, 7 differences between them of over 0.2 eV (0.61 on average) were 25% off, and 100% had the right sign. So rev-vdW-DF2 missed our pass mark (0.2 eV and 25%, with differences under 50% off and 85% right in sign). Trends between faces are barely tested. No measured case had a halogen, a precursor or a large ligand, or was on Mo or a compound.", "A random 75 early fragments were searched again, about three times as hard and from another seed. In rev-vdW-DF2 that found a state over 0.1 eV lower (3% of a mean formation energy) in 6 of them, by at most 0.8 eV. The larger ones among them had had about 50 to 65 starts on PET-MAD, where later ones have 112."], "formation_energy_eV": {"reaction": "3 CH4(g) → CH3CHC* + 4 H2(g)", "rev-vdW-DF2": 1.98, "r²SCAN+rVV10": 2.14, "optB88-vdW": 2.03, "RPBE": 3.04, "range": "1.06 eV, 46% of their mean size (0.16 eV without RPBE)", "signs": "agree"}, "in_rev-vdW-DF2": {"bonded": "C to 3 Rh; C to 1 Rh", "bonds_to_the_slab_Å": {"C1–Rh(s)": [1.97, 1.97, 2.04], "C2–Rh(s)": [2.26]}, "own_bonds_Å": {"C1–C2": 1.41, "C2–H3": 1.1, "C2–C4": 1.5, "C4–H5": 1.1, "C4–H6": 1.1, "C4–H7": 1.1}, "bader_charge_e": -0.25, "bader_charges_e": {"C1": -0.34, "C2": -0.05, "H3": 0.05, "C4": 0.03, "H5": 0.01, "H6": 0.02, "H7": 0.02}, "work_function_eV": {"clean": 5.43, "with_it": 4.92}, "d_band_centre_of_the_bonded_atoms_when_clean_eV": -1.77, "largest_move_of_a_slab_atom_Å": 0.11, "wavenumbers_cm-1": "94 114 190 264 283 383 477 575 789 904 994 1045 1199 1338 1356 1406 1426 2902 2959 2999 3009", "poses_and_their_eV_above_it_on_the_structures_mesh": [["C to 3 Rh; C to 1 Rh", 0.0], ["C to 3 Rh; C to 1 Rh", 0.06]], "structure_Å": "C1 0.00 0.00 1.26; C2 0.88 -0.49 2.25; H3 1.59 0.22 2.67; C4 0.60 -1.71 3.09; H5 -0.10 -2.40 2.59; H6 1.54 -2.25 3.32; H7 0.15 -1.40 4.05; Rh(s) -1.35 -0.81 0.09; Rh(s) 1.45 -0.83 0.09; Rh(s) 0.04 1.58 0.09"}, "run_times": ["a search for a fragment's poses with the learned potential PET-MAD (71 atoms): 335 s on 16 vCPUs (AMD EPYC).", "relaxations with a learned potential, and not DFT (71 atoms): 18 s on one shared H100.", "rev-vdW-DF2 relaxation of a slab, 4 runs (64 to 71 atoms): 27 to 125 s each on 16 vCPUs (AMD EPYC).", "rev-vdW-DF2 single point on a slab, with a search for lower electronic states, 3 runs (64 to 71 atoms): 18 to 257 s each on 16 vCPUs (AMD EPYC).", "r²SCAN+rVV10 single point on a slab, with a search for lower electronic states, 2 runs (64 to 71 atoms): 101 to 143 s each on 16 vCPUs (AMD EPYC).", "optB88-vdW single point on a slab, with a search for lower electronic states, 2 runs (64 to 71 atoms): 40 to 63 s each on 16 vCPUs (AMD EPYC).", "RPBE single point on a slab, with a search for lower electronic states, 2 runs (64 to 71 atoms): 29 to 40 s each on 16 vCPUs (AMD EPYC).", "rev-vdW-DF2 force constants of an adsorbate by finite differences in the DFT code, 2 runs (71 atoms): 211 to 297 s each on 16 vCPUs (AMD EPYC)."]}